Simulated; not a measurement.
{"formula": "K3ErSc2S6", "space_group": "C2/m", "property": "relaxed structure and formation energy", "method": {"name": "r²SCAN", "program": "our DFT code", "known_error": "On compounds of trivalent lanthanides with 4f in the core in our tests, it missed measured volumes by 1.5% and five formation enthalpies by 0.1 eV per atom on average. Its competing phases and elements may have used any of our builds. Put on one zero, their energies agreed within 0.13 meV per atom in nine of ten, but about one magnetic run in fifty ended in another state."}, "notes": ["A learned potential took the relaxation's first steps, and DFT finished it. No distortion of lower symmetry was looked for, except any that an order of spins or orbitals brings, so the crystal may be unstable against one.", "The hull is built from a list of measured and predicted phases of these elements, in the same method. Most of those were relaxed by a learned potential and then loosely by DFT, which in a few left the potential's cell as it was.", "A label such as K1 counts that element's sites, in the structure's order.", "The formation energy is relative to bcc K, hcp Er (taken without spin, though weak 5d moments would lower that metal by about 20 meV per atom in r²SCAN with 4f frozen), hcp Sc (ferromagnetic in r²SCAN, unlike the real metal; the moments lower that metal by about 40 meV per Sc atom) and orthorhombic S₈.", "Our list of phases has no other structure of this formula, so none was compared.", "Er is calculated as trivalent, with its 4f electrons held in the core, so their moment and levels are left out. Its PAW file is pslibrary's, regenerated with an added f projector that was set by agreement with VASP.", "Holding 4f in the core leaves false steps in formation energy from one lanthanide to the next. The energy above the hull mostly cancels these steps. A frozen 4f shell overstates the lanthanides' contraction. In our r²SCAN tests against measured cells, insulators' volumes were typically 2% too large with Pr or Nd and 1 to 2% too small with Dy to Tm, against 0.5% too large with Y, La or Lu.", "The gap in r²SCAN is usually too narrow, but the 4f levels that are left out, above all Pr's and Tb's, can really lie inside a wide gap, and make the real one narrower still."], "values": {"formation_energy_eV_per_atom": -2.08, "energy_above_hull_meV_per_atom": 5, "band_gap_eV": 2.3, "gap_is_direct": false, "least_direct_gap_eV": 2.79, "density_g_per_cm3": 3.3, "volume_Å3_per_atom": 23.77, "magnetic_order_without_4f_moments": "none", "dimensions_of_bonding": 3, "is_polar": false, "nearest_neighbours_Å": {"Sc–S": 2.63, "Er–S": 2.71, "K–S": 3.11}, "neighbours": {"K1": "6 S (2 at 3.11 and 4 at 3.18 Å) [KS₆ octahedron, angles 75 to 105°]", "K2": "6 S (2 at 3.12, 2 at 3.17 and 2 at 3.18 Å) [KS₆ octahedron, angles 75 to 105°]", "Er": "6 S at 2.71 Å [ErS₆ octahedron, angles 85 to 95°]", "Sc": "6 S at 2.63 Å [ScS₆ octahedron, angles 85 to 94°]", "S1": "2 Sc at 2.63 Å, 1 Er at 2.71 Å and 3 K (1 at 3.11 and 2 at 3.17 Å)", "S2": "2 Sc at 2.63 Å, 1 Er at 2.71 Å and 3 K (1 at 3.12 and 2 at 3.18 Å)"}, "shortest_distances_of_other_pairs_Å": {"K–K": 3.85, "Sc–Sc": 3.88, "Er–Sc": 3.88}, "lowest_mixture_of_other_formulas": [{"formula": "KScS2", "space_group": "R-3m", "share_of_atoms": 0.667, "formation_energy_eV_per_atom": -2.033}, {"formula": "KErS2", "space_group": "R-3m", "share_of_atoms": 0.333, "formation_energy_eV_per_atom": -2.19, "structure_is_from": "the Materials Project"}], "energy_above_that_mixture_meV_per_atom": 5}, "structure": {"cell": {"a": 6.728, "b": 11.656, "c": 7.614, "beta": 107.16}, "sites": [["K", "2a", 0, 0, 0], ["K", "4g", 0, 0.3351, 0], ["Er", "2d", 0, 0.5, 0.5], ["Sc", "4h", 0, 0.1669, 0.5], ["S", "4i", 0.2219, 0, 0.6952], ["S", "8j", 0.2369, 0.3284, 0.6957]], "relaxed_in": "r²SCAN", "before_relaxation": {"source": "a calculated one from the Alexandria database", "space_group": "C2/m", "cell": {"a": 6.757, "b": 11.704, "c": 7.657, "beta": 107.13}, "sites": [["K", "2a", 0, 0, 0], ["K", "4g", 0, 0.3349, 0], ["Er", "2d", 0, 0.5, 0.5], ["Sc", "4h", 0, 0.1669, 0.5], ["S", "4i", 0.2214, 0, 0.6946], ["S", "8j", 0.2368, 0.3282, 0.6949]]}}, "notes_on_the_results": {"notes": ["Through its 6 S, Er shares edges with 6 Sc. Through its 6 S, Sc shares edges with 3 Er and 3 Sc. That count leaves out K.", "No moments survive from a start with parallel spins.", "The band gap is indirect, from Γ to the zone-boundary point k = (0, 1, 0). The least direct gap lies at a point near k = (0, 0.89, 0). Here k is in the reciprocal axes of the conventional cell."]}, "run_times": {"relaxation_and_ground_state": ["The learned potential PET-OMat, first guess at the structure, which DFT may not use (12 atoms): 6 s on 4 vCPUs (Intel Xeon).", "Our DFT code, r²SCAN single point (12 atoms, 32 k-points, spin-polarised): 7 s on 4 vCPUs (AMD EPYC).", "Our DFT code, r²SCAN single point (12 atoms, 180 k-points): 8 s on 16 vCPUs (Intel Xeon).", "Our DFT code, r²SCAN relaxation (12 atoms, 32 k-points, 6 steps): 9 s on 4 vCPUs (AMD EPYC).", "Our DFT code, r²SCAN single point with band energies (12 atoms, 40 k-points, bands at 76 k-points): 5 s on 16 vCPUs (AMD EPYC).", "Our DFT code, r²SCAN single point with band energies, 2 runs (12 atoms, 40 k-points): 6 s (bands at 18 k-points) and 6 s (bands at 27 k-points) on 4 vCPUs (AMD EPYC).", "Together these used 5.7 vCPU-minutes."]}}